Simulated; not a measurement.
{"title": "Selective deposition: Hf(NMe₂)₄ [tetrakis(dimethylamido)hafnium] on a layer of the inhibitor BuCCH [1-hexyne] on bare Ru(0001)", "layer": {"each_molecule_binds_by": "BuCCH → C₆H₉* + ½ H₂", "molecules_in_the_full_cell": 10, "molecules_per_nm2": 6.3, "note": "The layer is taken as given here, whether or not it would form and last at a process's temperature."}, "notation": "A star marks what is bound to the surface, and an inhibitor's group is written as its formula in square brackets.", "series": [{"series": "Selective deposition: Hf(NMe₂)₄ [tetrakis(dimethylamido)hafnium] on a layer of BuCCH [1-hexyne] on each surface", "what_changes": "the surface"}, {"series": "Selective deposition: each precursor on a layer of BuCCH [1-hexyne] on bare Ru(0001)", "what_changes": "the precursor"}, {"series": "Selective deposition: Hf(NMe₂)₄ [tetrakis(dimethylamido)hafnium] on a layer of each inhibitor on bare Ru(0001)", "what_changes": "the inhibitor"}], "method": {"slab": "The slab was cut from the bulk crystal, with 4 atomic layers. The lowest 2 are held at the bulk's places. Its pattern was then repeated in a wider cell. Learned potentials proposed the layer's packing. For this record DFT relaxed all but the 50 held atoms of the slab's 250 (Ru₁₀₀C₆₀H₉₀), in a periodic cell of 13.49 by 13.49 Å at 120° (1.57 nm²) that is 35 Å high. Those atoms and that height are the full layer's.", "dft": "Plane-wave PAW DFT, with a cutoff of 510 eV (around which the plane waves fade out), a 2×2 mesh of k-points shifted from Γ by 0.5 and 0.5 of a step, Gaussian smearing of 0.2 eV and a dipole correction. Each gas is one molecule in a box, at the same cutoff. Structures were converged on r²SCAN+rVV10's own forces, to 0.05 eV/Å, or at worst 0.1, unless a doubt says otherwise, by our optimiser, in which a learned potential only chooses the next point. Each energy is then a single point with a search for lower electronic states, magnetic ones included. The values in optB88-vdW and rev-vdW-DF2 are such single points on r²SCAN+rVV10's structures, and not those methods' own minima or saddles.", "search": "The structures were proposed by the potential PET-MAD (PET-MAD-S 1.6, learned from r²SCAN without spin), with D3(BJ) added. For binding, the whole precursor was dropped on the layer from up to 40 starts, and the lowest were briefly annealed with the layer. A reaction's own start counts as bound too, unless the potential's way in to it has a hump that would hinder it. A lower start behind such a hump is noted, or listed as a reaction if it binds by over 1.8 eV. Each search's energies count from the lowest, in DFT, of a few forms of the layer alone, among them any lower one that it had itself made. These reactions were searched, unless a note says otherwise: the sort that is fastest on the clean face and up to two others, at the roomiest places that the layer leaves, and the likeliest of a few sorts of attack on the inhibitor. For each, the precursor was lowered into the layer from up to 40 starts, held with its bonds half made, and annealed. The lowest structures were climbed to saddles, or scanned along those bonds. Where the top was low, the precursor was also drawn back out by stages, to look for a higher point on its way in. DFT then converged the best path's top and its products, but didn't follow the path between them. A saddle has a negative curvature in DFT along the reacting bonds, and may have soft unstable motions besides. Where none was reached, the top is a structure that springs held, without the springs' energy, which can lie above or below the true saddle. Where the way in has a top too, the values are for the one whose free energy at 500 K is estimated to be higher, and each rate takes whichever is higher by its own method and temperature. A second learned potential also annealed some of the best structures, and its structure is used where DFT found that clearly lower. A lower pose or path, or another reaction altogether, may exist.", "states": "All of these are r²SCAN+rVV10's, unless a key names another method. An atom's number is its place in the cell, and a bonded neighbour is any atom within about 1.3 times the sum of the covalent radii, which at a saddle can be a mere contact. Energies count from the surface before the step, with any arriving gas far away. The dipole is the whole cell's, and is positive where its positive end is on top. The room above a site is the mean distance to the inhibitors' nearest heavy atom from points 1.5, 3 and 4.5 Å above it, each counted up to 6 Å.", "rates": "Rates are by transition-state theory, from each named method's energies on r²SCAN+rVV10's structures, with a value for each temperature. The spread is the range of the methods' logarithms. rev-vdW-DF2 and optB88-vdW are close kin, so their agreement shows little. Gases are ideal, with their translation, rigid rotation, symmetry number and spin. Estimated vibrations come from a rule of ours, which turns a gas's rigid motions into soft vibrations and is fitted to calculated ones, so their prefactors are only typical ones. On 919 calculated states, most of them outside that fit, it misses the free energy's thermal part by 12% on average (about 13-fold in a rate at 280 °C), and by far more with bulky ligands, so it's shifted to match a like calculated state where there is one. For a bulky precursor that is bonded or reacting on an insulator's layer, that shift instead comes from fits of ours to how tightly its structure is held, made on about 4,000 calculated states. With each face left out in turn, they miss those states' thermal part by 5% on average (about threefold in a rate at 250 °C). They're less sure in the most crowded states, and at a top that is no saddle. On a conductor's layer the same fits are used, and are less sure, since they were made on insulators. They're corrected there by half of their mean miss on the clean face, for that precursor or else for others. Every site is taken to cover 0.2 nm², to match the calculated one, to ignore its neighbours and to trap each molecule that strikes it while it's empty. Desorption follows from that by detailed balance. “At once” marks a constant over kT/h, about 10¹³ s⁻¹, where this theory fails and no spread is given. A reaction's rate is how fast an unreacted site is converted for good, if that were its only reaction. A product can fall back until its by-product leaves, or until a further step uses it up, which is assumed to take a second. Only the time that a site spends unreacted is counted, so a rate can exceed that step's. An H atom that splits off an arriving molecule on a metal is assumed not to return. The rate includes the wait for a molecule, so it can't exceed the collisions, and methods that all reach that limit may still differ on the barrier. Tunnelling, other conformers and a weakly bound molecule's free gliding are left out, so the spread isn't the whole error. These are single steps on an ideal face, and not rates of growth."}, "known_errors": ["This method's transition states missed our check against measurements: r²SCAN+rVV10 put 18 of 19, mostly of small molecules on silicon and metals, lower against the gas than experiments do, and was off by 0.38 eV on average (76% of their mean size, or 3.7 decades in a rate at 250 °C), and rev-vdW-DF2 by 0.30 eV (59%). A second check judged r²SCAN+rVV10's mean errors by pass marks that we fixed beforehand. Its measurements are mostly of small molecules, and its desorptions mostly of weakly bound ones, near 200 K. The 55 free-energy barriers to desorption from metals were 22% off, mostly too high, which passes, but is no better than guessing one value for all (rev-vdW-DF2 was 30% off, mostly too low, and misses). Without Au and Ag r²SCAN+rVV10's error is 32%, which would miss. The 31 on bare oxides and graphite were 18% off, which passes (rev-vdW-DF2 was 29% off, and misses). The 20 prefactors of desorption were 1.5 decades off, mostly too high, which only just passes, but is no better than guessing one value for all. The 16 free-energy barriers to a first reaction on metals were 26% off, mostly too low, which misses (rev-vdW-DF2 was 26% off, mostly too low, and misses). The 14 free-energy barriers to a layer's decomposition on metals were 51% off, mostly too high, which misses, and is no better than guessing one value for all (rev-vdW-DF2 was 50% off, and misses). The worst was four times too high, in a perfect layer that left its fragments no free site, and 3 more layers gave no value. The 10 chances that a precursor reacts at a collision were 4.2 decades off, too high in 8, which misses, and is no better than guessing one value for all (rev-vdW-DF2 was 4.0 decades off, too high in 8, and misses). About half of those references are our estimates from the dose that saturates a face, whereas the calculation is for its best site. The 12 chances that H₂ or CH₄ reacts at a collision with a metal were 1.6 decades off, too high in 12, which passes (rev-vdW-DF2 was 1.0 decades off, too high in 10, and passes). The 43 full layers' densities were 27% off, which misses. On metals the outcome was right for 42 of 43 molecules that react on heating, and 18 of 27 that leave whole, which misses. Another 5 of its slowest cases hadn't ended. No rate was checked for a precursor of Mo, Ru or Hf, on a native oxide, or for any precursor on a layer.", "The layer is one packing in a small periodic cell, on an ideal slab, and a missing molecule repeats in every cell. A real layer has a range of gaps, and boundaries and dirt, and can spread aside to make room. A co-reactant can also change it, as by hydrolysing a silane's remaining ligands. So these numbers don't say whether a real film grows. No barrier in a layer has been checked against a measurement.", "Forty cases on layers were searched again, from another seed and with twice the effort. In r²SCAN+rVV10, 76 bound states moved by 0.06 eV on average (5% of the binding), and three were lower by 0.2 to 0.9 eV. 126 reactions' tops moved by 0.15 eV (13% of their mean distance from the gas's level): 12 were lower by 0.2 to 1.3 eV, and 14 higher by 0.2 to 1.0. So the fastest rate at 250 °C moved over a hundredfold on 17 of 75 faces. Both searches share their potentials and their rules for sites, and can miss the same path.", "Outside the rates, energies are electronic ones, extrapolated to no smearing, with no zero-point, thermal or entropy terms and no spin–orbit coupling. They hold for this slab and coverage, and the slab's size wasn't varied for this case.", "These are calculated steps on ideal slabs, and no forecast of whether or where a film grows, even where the methods agree. A rule that we built on such steps called 22 of 50 published cases of selective deposition rightly (44%), where always saying “no selectivity” gets 25."], "on_the_full_layer": {"the_layer_alone": {"room_above_the_roomiest_site_Å": 1.7, "work_function_eV": 3.33, "dipole_e_Å": 1.6}, "binding": {"value": {"quantity": "adsorption energy of the whole precursor, which is negative where it binds", "eV": {"r²SCAN+rVV10": -0.64, "optB88-vdW": -0.81, "rev-vdW-DF2": -0.53}, "agreement": "The slab's 3 methods with dispersion agree on the sign, and span 0.28 eV, or 44% of r²SCAN+rVV10's value."}, "held_by": "no bond or hydrogen bond, going by distances", "shortest_distances_Å": {"its Hf to an inhibitor's H": 3.42}, "height_of_its_Hf_above_the_undisturbed_layer's_highest_heavy_atom_Å": 4.1, "bader_charge_of_the_bound_molecule_e": 0.01}, "reactions": [{"sort": "scission of one of its C–H bonds", "equation": "Hf(NMe₂)₄ → C₈H₂₃HfN₄* + H*, by C–H scission"}, {"sort": "scission of its Hf–NMe₂ bond", "equation": "Hf(NMe₂)₄ → Hf(NMe₂)₃* + NMe₂*"}], "not_searched": ["No attack on the inhibitor was searched, since none of the usual sorts suits it and this precursor."], "rates": {"celsius": [150, 250, 350], "gas_pressure_Pa": 10, "log10_collisions_with_a_site_per_second": [4.1, 4.1, 4.0], "the_whole_molecule": {"vibrations": "estimated", "entropy_of_adsorption_J_per_mol_K_at_250_C_and_1_bar": -215, "desorption": {"log10_rate_constant_per_second": {"r²SCAN+rVV10": [12.8, "at once", "at once"], "rev-vdW-DF2": ["at once", "at once", "at once"], "optB88-vdW": [10.7, 12.4, "at once"]}}, "log10_share_of_sites_taken_if_it_did_not_react": {"r²SCAN+rVV10": [-8.6, -9.9, -10.7], "rev-vdW-DF2": [-9.9, -11.0, -11.6], "optB88-vdW": [-6.6, -8.3, -9.4], "spread": [3.3, 2.7, 2.2]}}, "reactions": [{"equation": "Hf(NMe₂)₄ → C₈H₂₃HfN₄* + H*, by C–H scission"}, {"equation": "Hf(NMe₂)₄ → Hf(NMe₂)₃* + NMe₂*"}]}}, "on_the_layer_with_one_molecule_missing": {"the_layer_alone": {"room_above_the_roomiest_site_Å": 2.8, "work_function_eV": 3.42, "dipole_e_Å": 1.52}, "binding": {"value": {"quantity": "adsorption energy of the whole precursor, which is negative where it binds", "eV": {"r²SCAN+rVV10": -0.6, "optB88-vdW": -0.79, "rev-vdW-DF2": -0.51}, "agreement": "The slab's 3 methods with dispersion agree on the sign, and span 0.28 eV, or 47% of r²SCAN+rVV10's value."}, "held_by": "no bond or hydrogen bond, going by distances", "shortest_distances_Å": {"its Hf to an inhibitor's H": 2.92}, "height_of_its_Hf_above_the_undisturbed_layer's_highest_heavy_atom_Å": 3.7, "bader_charge_of_the_bound_molecule_e": 0.02}, "reactions": [{"sort": "scission of one of its C–H bonds", "equation": "Hf(NMe₂)₄ → C₈H₂₃HfN₄* + H*, by C–H scission"}, {"sort": "scission of its Hf–NMe₂ bond", "equation": "Hf(NMe₂)₄ → Hf(NMe₂)₃* + NMe₂*"}], "not_searched": ["No attack on the inhibitor was searched, since none of the usual sorts suits it and this precursor."], "rates": {"celsius": [150, 250, 350], "gas_pressure_Pa": 10, "log10_collisions_with_a_site_per_second": [4.1, 4.1, 4.0], "the_whole_molecule": {"vibrations": "estimated", "entropy_of_adsorption_J_per_mol_K_at_250_C_and_1_bar": -215, "desorption": {"log10_rate_constant_per_second": {"r²SCAN+rVV10": ["at once", "at once", "at once"], "rev-vdW-DF2": ["at once", "at once", "at once"], "optB88-vdW": [11.0, 12.5, "at once"]}}, "log10_share_of_sites_taken_if_it_did_not_react": {"r²SCAN+rVV10": [-9.1, -10.3, -11.1], "rev-vdW-DF2": [-10.2, -11.2, -11.8], "optB88-vdW": [-6.8, -8.5, -9.5], "spread": [3.4, 2.7, 2.3]}}, "reactions": [{"equation": "Hf(NMe₂)₄ → C₈H₂₃HfN₄* + H*, by C–H scission"}, {"equation": "Hf(NMe₂)₄ → Hf(NMe₂)₃* + NMe₂*"}]}}, "run_times": ["annealing of the layer with the learned potential PET-MAD and D3(BJ), 2 runs (235 to 250 atoms): 808 to 1,422 s each on 16 vCPUs (AMD EPYC).", "search for the precursor's poses on the layer with the learned potential PET-MAD and D3(BJ) (287 atoms): 983 s on 32 vCPUs (AMD EPYC).", "search for the precursor's reaction in the layer with the learned potential PET-MAD and D3(BJ), 2 runs (287 atoms): 2,471 to 2,958 s each on 32 vCPUs (AMD EPYC).", "r²SCAN+rVV10 relaxation of a molecule in the DFT code, with the learned potential PET-MAD choosing the steps (37 atoms): 169 s on 16 vCPUs (AMD EPYC).", "r²SCAN+rVV10 single point of a molecule in the DFT code, with a search for lower electronic states (37 atoms): 47 s on 16 vCPUs (AMD EPYC).", "r²SCAN+rVV10 relaxation, with the learned potential PET-MAD choosing the steps, 2 runs (287 atoms): 283 to 386 s each on 32 vCPUs (AMD EPYC).", "anneals by molecular dynamics, and relaxations with a learned potential, and not DFT, 2 runs (272 to 287 atoms): 128 to 195 s each on one shared H100.", "r²SCAN+rVV10 single point, with a search for lower electronic states, 4 runs (250 to 287 atoms): 1,162 to 5,586 s each on 32 vCPUs (AMD EPYC, Intel Xeon).", "r²SCAN+rVV10 relaxation, with the learned potential PET-MAD choosing the steps, 5 runs (235 to 272 atoms): 237 to 602 s each on 16 vCPUs (AMD EPYC, Intel Xeon).", "r²SCAN+rVV10 held relaxation, with the learned potential PET-MAD choosing the steps, 2 runs (287 atoms): 425 to 501 s each on 32 vCPUs (AMD EPYC, Intel Xeon).", "rev-vdW-DF2 single point, with a search for lower electronic states, 4 runs (250 to 287 atoms): 518 to 2,111 s each on 32 vCPUs (AMD EPYC, Intel Xeon).", "optB88-vdW single point, with a search for lower electronic states, 4 runs (250 to 287 atoms): 524 to 1,483 s each on 32 vCPUs (AMD EPYC, Intel Xeon).", "rev-vdW-DF2 single point of a molecule in the DFT code, with a search for lower electronic states (37 atoms): 23 s on 16 vCPUs (AMD EPYC).", "optB88-vdW single point of a molecule in the DFT code, with a search for lower electronic states (37 atoms): 24 s on 16 vCPUs (AMD EPYC).", "search for the precursor's poses on the layer with the learned potential PET-MAD and D3(BJ) (272 atoms): 2,000 s on 16 vCPUs (Intel Xeon).", "search for the precursor's reaction in the layer with the learned potential PET-MAD and D3(BJ), 2 runs (272 atoms): 4,826 to 5,445 s each on 16 vCPUs (AMD EPYC).", "r²SCAN+rVV10 single point, with a search for lower electronic states, 4 runs (235 to 272 atoms): 1,855 to 2,738 s each on 16 vCPUs (AMD EPYC).", "r²SCAN+rVV10 held relaxation, with the learned potential PET-MAD choosing the steps, 2 runs (272 atoms): 560 to 1,122 s each on 16 vCPUs (AMD EPYC, Intel Xeon).", "rev-vdW-DF2 single point, with a search for lower electronic states, 4 runs (235 to 272 atoms): 1,170 to 1,875 s each on 16 vCPUs (AMD EPYC, Intel Xeon).", "optB88-vdW single point, with a search for lower electronic states, 4 runs (235 to 272 atoms): 1,185 to 2,212 s each on 16 vCPUs (AMD EPYC, Intel Xeon)."]}